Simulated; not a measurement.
{"formula": "TiMoGe", "space_group": "Pnma", "property": "orbital make-up of the electronic states", "method": {"name": "r²SCAN, with Löwdin's projections of the states", "program": "our DFT code", "known_error": "In our tests on 61 crystals, our DFT code and VASP agreed within 0.05 eV on a centre and 1 point on a share nine times in ten, but another choice of orbitals often changes a share by 10 to 60% of itself, and typically moves a centre by 0.1 eV, or by 0.3 for an early metal's d and 0.7 for a metal's p."}, "notes": ["Our DFT code projects the states on free atoms' orbitals, made orthogonal by Löwdin's method, and our own script averages over energy, so counts and shares are approximate.", "A shell's centre is the mean energy of the middle 80% of its filled states, over all its element's atoms, and its marks are the means around their 10% and 90% points. Its count includes its share of the bonds, so a formally empty shell has one too.", "Energies are from the Fermi level, and states are counted down to −17 eV. A shell may have gaps between its marks, so its centre is a mean and needn't be a level. Weight in a distant band can pull a mark far out, and the centre too.", "Densities of states are of both spins, and are converged to about 5%, except beside narrow peaks and in dips. Those at the Fermi level are averaged over about 0.1 eV, so beside a steep edge they take in its tail.", "The rest of the states lies in shells that aren't named, such as most elements' outer s, or in no orbital, as between the atoms. Most metals' empty p shells aren't projected on, so their neighbours' counts and shares take in part of that weight."], "structure": {"cell": {"a": 6.779, "b": 3.399, "c": 8.214}, "sites": [["Ti", "4c", 0.0545, 0.25, 0.1684], ["Mo", "4c", 0.1323, 0.25, 0.5643], ["Ge", "4c", 0.2419, 0.25, 0.8617]], "relaxed_in": "r²SCAN", "starting_structure": "a calculated one from the Open Quantum Materials Database"}, "values": {"filled_shells": {"Ti 3d": {"electrons_per_atom": 2.9, "centre_eV": -2.03, "lower_mark_eV": -5.0, "upper_mark_eV": -0.6}, "Mo 4d": {"electrons_per_atom": 5.4, "centre_eV": -2.76, "lower_mark_eV": -5.5, "upper_mark_eV": -1.0}, "Ge 4s": {"electrons_per_atom": 1.3, "centre_eV": -9.8, "lower_mark_eV": -10.7, "upper_mark_eV": -6.7}, "Ge 4p": {"electrons_per_atom": 3.0, "centre_eV": -3.78, "lower_mark_eV": -5.5, "upper_mark_eV": -1.7}}, "states_at_the_fermi_level_per_eV_per_atom": 0.45, "mean_states_per_eV_per_atom_in_ranges_from_the_fermi_level": {"−1.5 to 0 eV": 0.54, "−0.3 to 0 eV": 0.41, "0 to 0.3 eV": 0.56, "0 to 1.5 eV": 0.9}, "shares_at_the_fermi_level_percent": {"Ti 3d": 52, "Mo 4d": 38, "Ge 4p": 5, "the rest": 4}, "states_at_the_fermi_level_per_eV_per_atom_of_its_element": {"Ti 3d": 0.71, "Mo 4d": 0.52, "Ge 4s": 0.007, "Ge 4p": 0.074}}, "ground_state": {"method": "r²SCAN", "program": "our DFT code", "energy_above_hull_meV_per_atom": 0, "magnetic_order": "none"}, "notes_on_the_results": {"notes": ["Within 1.5 eV of the Fermi level the density of states, per eV and atom and averaged over about 0.1 eV, is highest (1.69) at the upper end of that range. Within 1.5 eV of the Fermi level it is lowest (0.21) at −0.45 eV."]}, "run_times": {"this_property": ["Our DFT code, r²SCAN single point with density of states (12 atoms, 330 k-points, 1,520-point k-mesh for the density of states): 37 s on 16 vCPUs (AMD EPYC)."]}}